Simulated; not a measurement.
{"formula": "K2Li2CeS4", "space_group": "C2/m", "property": "band gap", "method": {"name": "HSE06, without phonons or spin–orbit coupling, but for the values that name the coupling", "program": "dft", "known_error": "In our three tests on gaps that end in an empty f level, HSE06 without spin–orbit coupling lay 0 to 1.1 eV above the measured optical gap."}, "notes": ["Coordinates of k are in the reciprocal axes of the conventional cell.", "The remaining notes are on the crystal's structure and ground state.", "r²SCAN leaves the 4f electron of trivalent Ce at the Fermi level, which can make an insulator a metal. A partly filled 4f shell has several states in r²SCAN, and a calculation can end in one that is up to 0.1 eV per atom above the lowest."], "caution": "The crystal's structure or ground state is in some doubt; see the notes after the results.", "values": {"band_gap_eV": 2.21, "gap_type": "indirect", "valence_top_at": "zone-boundary point k = (1, 0, 0)", "conduction_bottom_at": "zone-boundary point k = (0.5, 0.5, −0.5)", "least_direct_gap_eV": 2.46, "least_direct_gap_at": "zone-boundary point k = (1, 0, 0)", "band_gap_with_spin_orbit_eV": 2.11}, "structure": {"cell": {"a": 14.785, "b": 4.111, "c": 7.446, "beta": 110.44}, "sites": [["K", "4i", 0.1384, 0, 0.5623], ["Li", "4i", 0.3173, 0, 0.01], ["Ce", "2a", 0, 0, 0], ["S", "4i", 0.1963, 0, 0.1691], ["S", "4i", 0.4826, 0, 0.2323]], "relaxed_in": "r²SCAN", "starting_structure": "a calculated one from the Alexandria database"}, "ground_state": {"method": "r²SCAN", "program": "dft", "energy_above_hull_meV_per_atom": 7, "band_gap_eV": 1.33, "magnetic_order": "none"}, "notes_on_the_results": {"notes": ["The gap with spin–orbit coupling is HSE06's, less the 0.10 eV that the coupling takes from the gap in r²SCAN on this structure.", "The remaining notes are on the crystal's structure and ground state.", "Its Ce comes out tetravalent, with no moment, which is doubtful in a compound without N, O, F or Cl: in our tests Ce was trivalent in all 30 such compounds that had a gap and a measured structure, though most of their formulas ask for that. So the real crystal, if it exists, may have moments on Ce, and then a narrower gap or none, whatever the method's usual error."]}, "run_times": {"this_property": ["HSE06 single point with band energies (9 atoms, 80 k-points, bands at 3 k-points): 2.1 min on 16 vCPUs (Intel Xeon).", "r²SCAN+SOC single point with band energies (9 atoms, 48 k-points, with a search for the band edges over many further k-points): 12 s on 16 vCPUs (Intel Xeon).", "Together these used 37 vCPU-minutes.", "Of these, the runs added for a study of the band edges with spin–orbit coupling (methods run: r²SCAN+SOC) used 3.2 vCPU-minutes.", "A calculation may also rest on runs that weren't added for it."]}}